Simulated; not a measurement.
{"material": "amorphous Zr₀.₉Zn₀.₁O₁.₉ on GaN", "family": "amorphous insulators on GaN and silicon carbide", "design": {"channel": "GaN", "host": "Zr", "guest": "Zn", "share": 0.1, "nitrogen": 0}, "what": "one periodic stack of amorphous Zr₀.₉Zn₀.₁O₁.₉ and GaN(0001), with two interfaces", "formula": "Ga120Zn4Zr33H18N120O79", "method": "Quenched from the melt with the learned potential PET-MAD, and partly relaxed in r²SCAN with the channel's inner planes held. The barriers use this stack's line-up, HSE06 edges for the channel, and dielectric-dependent PBE0 edges for the vibrating glass. The channel is two mirrored halves, whose backs are capped with hydrogen and face each other across a gap.", "check_against_measurements": {"summary": "Barriers for holes were compared with 18 photoemission values from three groups, mostly of simple oxides on GaN. A change of insulator within one group's values was 0.63 eV off, against 1.03 eV for predicting no change, but among the metal oxides alone it was hardly better than predicting no change. Barriers for electrons failed the same check (1.6 eV off, no better than no change), and oxynitrides, the interface's own dipole and the other properties are unchecked.", "properties": {"barrier for holes": {"bar": "missed, with an error in a change of 0.63 eV, where 0.5 was allowed and predicting no change gives 1.03", "least_change_taken_as_resolved": "0.65 eV"}}, "failed": {"barrier for electrons": "an error in a change of 1.63 eV, against a bar of 0.50 and 1.60 for predicting no change"}}, "known_limit": "Against 12 measured cases on GaN and SiC, ten of this method's conduction edges were within about 0.8 eV, as often high as low. MgO's was about 3 eV too low, and that of an oxide of Al and Ti 1.5 eV too high. So a change in the barrier for electrons between insulators was no better than predicting none.", "caveats": ["By our own rule, a cell is partly crystallised if its cations' strongest Bragg peak is over half a perfect crystal's. Glassy ones have 0.15 to 0.4 of it, and some lie between.", "The hybrid's gaps of these glasses can miss those of real films by about 2 eV either way. Silica's is 9.9 eV against a measured 8.9 (Afanas'ev and Stesmans, 2000), and MgO's barriers on GaN are 2.3 eV for holes and 0.1 for electrons, against a measured 1.2 and 2.8 (Supardan and colleagues, 2019)."], "against_photoemission": "This very pair wasn't compared. In the check's ZrO₂ on GaN, the insulator's conduction edge over the channel's valence edge is 0.32 eV below one group's measured value, and the barrier for holes is 0.75 eV above one group's measured value. This design may miss by another amount.", "quench_ps": 13.8, "partly_crystallised": false, "strongest_bragg_peak_of_the_cations": 0.266, "barriers_ev": {"electrons": 1.215, "holes": 1.169}, "r2scan_gap_at_one_k_point_ev": 2.234, "largest_force_left_ev_angstrom": 0.045, "structure_from_learned_potential": {"lattice_angstrom": [[9.567, 5.524, 0.0], [-9.567, 5.524, 0.0], [0.0, 0.0, 44.411]], "sites_fractional": [["Ga", 0.0041, 0.5027, 0.6315], ["Ga", 0.1704, 0.8335, 0.6312], ["Ga", 0.9997, 0.9986, 0.6302], ["Ga", 0.1674, 0.3305, 0.631], ["Ga", 0.336, 0.6641, 0.6315], ["Ga", 0.3318, 0.1651, 0.6304], ["Ga", 0.5059, 0.4999, 0.6305], ["Ga", 0.6742, 0.8379, 0.6337], ["Ga", 0.5035, 0.0002, 0.6311], ["Ga", 0.6682, 0.3326, 0.6299], ["Ga", 0.8374, 0.6687, 0.6313], ["Ga", 0.8356, 0.1713, 0.6319], ["N", 0.1711, 0.6661, 0.6168], ["N", 0.3365, 1.0, 0.617], ["N", 0.1665, 0.1652, 0.6164], ["N", 0.3367, 0.4983, 0.6174], ["N", 0.5034, 0.8316, 0.6186], ["N", 0.5008, 0.332, 0.6165], ["N", 0.6703, 0.6702, 0.6177], ["N", 0.8351, 0.0045, 0.6171], ["N", 0.6689, 0.1674, 0.6164], ["N", 0.8361, 0.5007, 0.6175], ["N", 0.0035, 0.8325, 0.6168], ["N", 0.0031, 0.3355, 0.6175], ["Ga", 0.1673, 0.6664, 0.5732], ["Ga", 0.3337, 0.9998, 0.5732], ["Ga", 0.1665, 0.1664, 0.5728], ["Ga", 0.3337, 0.4998, 0.5733], ["Ga", 0.5009, 0.8331, 0.5739], ["Ga", 0.4999, 0.3331, 0.5728], ["Ga", 0.6672, 0.6678, 0.5735], ["Ga", 0.8331, 0.0006, 0.5734], ["Ga", 0.6671, 0.1666, 0.5729], ["Ga", 0.8339, 0.5003, 0.5733], ["Ga", 0.0007, 0.8332, 0.5731], ["Ga", 0.0002, 0.3334, 0.5734], ["N", 0.0, 0.5, 0.5589], ["N", 0.1667, 0.8333, 0.5589], ["N", 0.0, 0.0, 0.5589], ["N", 0.1667, 0.3333, 0.5589], ["N", 0.3333, 0.6667, 0.5589], ["N", 0.3333, 0.1667, 0.5589], ["N", 0.5, 0.5, 0.5589], ["N", 0.6667, 0.8333, 0.5589], ["N", 0.5, 0.0, 0.5589], ["N", 0.6667, 0.3333, 0.5589], ["N", 0.8333, 0.6667, 0.5589], ["N", 0.8333, 0.1667, 0.5589], ["Ga", 0.0, 0.5, 0.5148], ["Ga", 0.1667, 0.8333, 0.5148], ["Ga", 0.0, 0.0, 0.5148], ["Ga", 0.1667, 0.3333, 0.5148], ["Ga", 0.3333, 0.6667, 0.5148], ["Ga", 0.3333, 0.1667, 0.5148], ["Ga", 0.5, 0.5, 0.5148], ["Ga", 0.6667, 0.8333, 0.5148], ["Ga", 0.5, 0.0, 0.5148], ["Ga", 0.6667, 0.3333, 0.5148], ["Ga", 0.8333, 0.6667, 0.5148], ["Ga", 0.8333, 0.1667, 0.5148], ["N", 0.1667, 0.6667, 0.5004], ["N", 0.3333, 1.0, 0.5004], ["N", 0.1667, 0.1667, 0.5004], ["N", 0.3333, 0.5, 0.5004], ["N", 0.5, 0.8333, 0.5004], ["N", 0.5, 0.3333, 0.5004], ["N", 0.6667, 0.6667, 0.5004], ["N", 0.8333, 1.0, 0.5004], ["N", 0.6667, 0.1667, 0.5004], ["N", 0.8333, 0.5, 0.5004], ["N", 0.0, 0.8333, 0.5004], ["N", 1.0, 0.3333, 0.5004], ["Ga", 0.1667, 0.6667, 0.4563], ["Ga", 0.3333, 1.0, 0.4563], ["Ga", 0.1667, 0.1667, 0.4563], ["Ga", 0.3333, 0.5, 0.4563], ["Ga", 0.5, 0.8333, 0.4563], ["Ga", 0.5, 0.3333, 0.4563], ["Ga", 0.6667, 0.6667, 0.4563], ["Ga", 0.8333, 1.0, 0.4563], ["Ga", 0.6667, 0.1667, 0.4563], ["Ga", 0.8333, 0.5, 0.4563], ["Ga", 0.0, 0.8333, 0.4563], ["Ga", 1.0, 0.3333, 0.4563], ["N", 0.0, 0.5, 0.4419], ["N", 0.1667, 0.8333, 0.4419], ["N", 0.0, 0.0, 0.4419], ["N", 0.1667, 0.3333, 0.4419], ["N", 0.3333, 0.6667, 0.4419], ["N", 0.3333, 0.1667, 0.4419], ["N", 0.5, 0.5, 0.4419], ["N", 0.6667, 0.8333, 0.4419], ["N", 0.5, 0.0, 0.4419], ["N", 0.6667, 0.3333, 0.4419], ["N", 0.8333, 0.6667, 0.4419], ["N", 0.8333, 0.1667, 0.4419], ["Ga", 0.0, 0.5, 0.3978], ["Ga", 0.1667, 0.8333, 0.3978], ["Ga", 0.0, 0.0, 0.3978], ["Ga", 0.1667, 0.3333, 0.3978], ["Ga", 0.3333, 0.6667, 0.3978], ["Ga", 0.3333, 0.1667, 0.3978], ["Ga", 0.5, 0.5, 0.3978], ["Ga", 0.6667, 0.8333, 0.3978], ["Ga", 0.5, 0.0, 0.3978], ["Ga", 0.6667, 0.3333, 0.3978], ["Ga", 0.8333, 0.6667, 0.3978], ["Ga", 0.8333, 0.1667, 0.3978], ["N", 0.1667, 0.6667, 0.3834], ["N", 0.3333, 1.0, 0.3834], ["N", 0.1667, 0.1667, 0.3834], ["N", 0.3333, 0.5, 0.3834], ["N", 0.5, 0.8333, 0.3834], ["N", 0.5, 0.3333, 0.3834], ["N", 0.6667, 0.6667, 0.3834], ["N", 0.8333, 1.0, 0.3834], ["N", 0.6667, 0.1667, 0.3834], ["N", 0.8333, 0.5, 0.3834], ["N", 0.0, 0.8333, 0.3834], ["N", 1.0, 0.3333, 0.3834], ["H", 0.3333, 1.0, 0.3605], ["H", 0.1667, 0.1667, 0.3605], ["H", 0.3333, 0.5, 0.3605], ["H", 0.5, 0.8333, 0.3605], ["H", 0.6667, 0.6667, 0.3605], ["H", 0.6667, 0.1667, 0.3605], ["H", 0.8333, 0.5, 0.3605], ["H", 0.0, 0.8333, 0.3605], ["H", 1.0, 0.3333, 0.3605], ["Ga", 0.0022, 0.5075, 0.0009], ["Ga", 0.1667, 0.838, 0.9989], ["Ga", 0.0003, 0.0024, 0.0007], ["Ga", 0.1699, 0.3394, 0.0005], ["Ga", 0.3354, 0.6732, 0.9996], ["Ga", 0.3315, 0.1701, 0.9999], ["Ga", 0.4994, 0.504, 0.0015], ["Ga", 0.6684, 0.8342, 0.9994], ["Ga", 0.5015, 0.0062, 0.9979], ["Ga", 0.6683, 0.3378, 0.0], ["Ga", 0.8344, 0.6683, 0.9996], ["Ga", 0.838, 0.1717, 0.9985], ["N", 0.1689, 0.6736, 0.0146], ["N", 0.3342, 0.004, 0.0138], ["N", 0.1662, 0.1701, 0.0145], ["N", 0.3345, 0.507, 0.015], ["N", 0.5048, 0.841, 0.0135], ["N", 0.4988, 0.3357, 0.0145], ["N", 0.6688, 0.6688, 0.0146], ["N", 0.8339, 0.0035, 0.0141], ["N", 0.6697, 0.1696, 0.0131], ["N", 0.833, 0.5029, 0.0148], ["N", 0.9996, 0.8348, 0.0141], ["N", 0.0014, 0.3382, 0.014], ["Ga", 0.1673, 0.6679, 0.0583], ["Ga", 0.3337, 0.0002, 0.0579], ["Ga", 0.1669, 0.1672, 0.0585], ["Ga", 0.3335, 0.5013, 0.0586], ["Ga", 0.501, 0.8347, 0.0577], ["Ga", 0.4998, 0.3334, 0.0584], ["Ga", 0.6674, 0.6672, 0.0584], ["Ga", 0.8332, 0.0006, 0.0581], ["Ga", 0.6671, 0.1665, 0.0576], ["Ga", 0.8332, 0.5004, 0.0585], ["Ga", 0.0002, 0.8332, 0.0582], ["Ga", 0.9998, 0.3336, 0.0581], ["N", 0.0, 0.5, 0.0729], ["N", 0.1667, 0.8333, 0.0729], ["N", 0.0, 0.0, 0.0729], ["N", 0.1667, 0.3333, 0.0729], ["N", 0.3333, 0.6667, 0.0729], ["N", 0.3333, 0.1667, 0.0729], ["N", 0.5, 0.5, 0.0729], ["N", 0.6667, 0.8333, 0.0729], ["N", 0.5, 0.0, 0.0729], ["N", 0.6667, 0.3333, 0.0729], ["N", 0.8333, 0.6667, 0.0729], ["N", 0.8333, 0.1667, 0.0729], ["Ga", 0.0, 0.5, 0.117], ["Ga", 0.1667, 0.8333, 0.117], ["Ga", 0.0, 0.0, 0.117], ["Ga", 0.1667, 0.3333, 0.117], ["Ga", 0.3333, 0.6667, 0.117], ["Ga", 0.3333, 0.1667, 0.117], ["Ga", 0.5, 0.5, 0.117], ["Ga", 0.6667, 0.8333, 0.117], ["Ga", 0.5, 0.0, 0.117], ["Ga", 0.6667, 0.3333, 0.117], ["Ga", 0.8333, 0.6667, 0.117], ["Ga", 0.8333, 0.1667, 0.117], ["N", 0.1667, 0.6667, 0.1314], ["N", 0.3333, 1.0, 0.1314], ["N", 0.1667, 0.1667, 0.1314], ["N", 0.3333, 0.5, 0.1314], ["N", 0.5, 0.8333, 0.1314], ["N", 0.5, 0.3333, 0.1314], ["N", 0.6667, 0.6667, 0.1314], ["N", 0.8333, 1.0, 0.1314], ["N", 0.6667, 0.1667, 0.1314], ["N", 0.8333, 0.5, 0.1314], ["N", 0.0, 0.8333, 0.1314], ["N", 1.0, 0.3333, 0.1314], ["Ga", 0.1667, 0.6667, 0.1754], ["Ga", 0.3333, 1.0, 0.1754], ["Ga", 0.1667, 0.1667, 0.1754], ["Ga", 0.3333, 0.5, 0.1754], ["Ga", 0.5, 0.8333, 0.1754], ["Ga", 0.5, 0.3333, 0.1754], ["Ga", 0.6667, 0.6667, 0.1754], ["Ga", 0.8333, 1.0, 0.1754], ["Ga", 0.6667, 0.1667, 0.1754], ["Ga", 0.8333, 0.5, 0.1754], ["Ga", 0.0, 0.8333, 0.1754], ["Ga", 1.0, 0.3333, 0.1754], ["N", 0.0, 0.5, 0.1899], ["N", 0.1667, 0.8333, 0.1899], ["N", 0.0, 0.0, 0.1899], ["N", 0.1667, 0.3333, 0.1899], ["N", 0.3333, 0.6667, 0.1899], ["N", 0.3333, 0.1667, 0.1899], ["N", 0.5, 0.5, 0.1899], ["N", 0.6667, 0.8333, 0.1899], ["N", 0.5, 0.0, 0.1899], ["N", 0.6667, 0.3333, 0.1899], ["N", 0.8333, 0.6667, 0.1899], ["N", 0.8333, 0.1667, 0.1899], ["Ga", 0.0, 0.5, 0.2339], ["Ga", 0.1667, 0.8333, 0.2339], ["Ga", 0.0, 0.0, 0.2339], ["Ga", 0.1667, 0.3333, 0.2339], ["Ga", 0.3333, 0.6667, 0.2339], ["Ga", 0.3333, 0.1667, 0.2339], ["Ga", 0.5, 0.5, 0.2339], ["Ga", 0.6667, 0.8333, 0.2339], ["Ga", 0.5, 0.0, 0.2339], ["Ga", 0.6667, 0.3333, 0.2339], ["Ga", 0.8333, 0.6667, 0.2339], ["Ga", 0.8333, 0.1667, 0.2339], ["N", 0.1667, 0.6667, 0.2483], ["N", 0.3333, 1.0, 0.2483], ["N", 0.1667, 0.1667, 0.2483], ["N", 0.3333, 0.5, 0.2483], ["N", 0.5, 0.8333, 0.2483], ["N", 0.5, 0.3333, 0.2483], ["N", 0.6667, 0.6667, 0.2483], ["N", 0.8333, 1.0, 0.2483], ["N", 0.6667, 0.1667, 0.2483], ["N", 0.8333, 0.5, 0.2483], ["N", 0.0, 0.8333, 0.2483], ["N", 1.0, 0.3333, 0.2483], ["H", 0.3333, 1.0, 0.2713], ["H", 0.1667, 0.1667, 0.2713], ["H", 0.3333, 0.5, 0.2713], ["H", 0.5, 0.8333, 0.2713], ["H", 0.6667, 0.6667, 0.2713], ["H", 0.6667, 0.1667, 0.2713], ["H", 0.8333, 0.5, 0.2713], ["H", 0.0, 0.8333, 0.2713], ["H", 1.0, 0.3333, 0.2713], ["O", 0.8295, 0.1956, 0.6735], ["O", 0.3561, 0.8252, 0.7904], ["O", 0.4006, 0.5791, 0.7361], ["O", 0.0143, 0.5111, 0.6737], ["O", 0.7812, 0.5698, 0.8995], ["O", 0.26, 0.2275, 0.9053], ["Zr", 0.6942, 0.5005, 0.7006], ["Zr", 0.1412, 0.0211, 0.9263], ["O", 0.7769, 0.9179, 0.7342], ["Zr", 0.692, 0.0151, 0.7019], ["O", 0.6, 0.1137, 0.7253], ["O", 0.8309, 0.6535, 0.957], ["Zr", 0.1681, 0.6984, 0.8118], ["O", 0.1169, 0.55, 0.8466], ["O", 0.3447, 0.7131, 0.9595], ["O", 0.9538, 0.7359, 0.7302], ["O", 0.0332, 0.8285, 0.9066], ["Zr", 0.8353, 0.9984, 0.9331], ["O", 0.8095, 0.2118, 0.8033], ["Zr", 0.6276, 0.4272, 0.8704], ["O", 0.6536, 0.3338, 0.672], ["O", 0.4905, 0.1346, 0.7803], ["O", 0.767, 0.6893, 0.778], ["Zn", 0.1572, 0.1437, 0.6939], ["O", 0.1547, 0.6656, 0.9084], ["Zr", 0.7823, 0.2402, 0.8844], ["O", 0.164, 0.8531, 0.9567], ["Zr", 0.8735, 0.5863, 0.7687], ["O", 0.7101, 0.8722, 0.6748], ["O", 0.1172, 0.2479, 0.826], ["Zr", 0.4135, 0.5213, 0.8226], ["O", 0.4973, 0.519, 0.9599], ["O", 0.2387, 0.529, 0.7987], ["O", 0.997, 0.9864, 0.671], ["O", 0.5246, 0.4144, 0.9107], ["O", 0.9157, 0.7529, 0.838], ["O", 0.3232, 0.02, 0.9064], ["O", 0.833, 0.4585, 0.7262], ["O", 0.8659, 0.1717, 0.9564], ["Zr", 0.6677, 0.6291, 0.931], ["Zr", 0.0148, 0.3604, 0.819], ["Zr", 0.5284, 0.8779, 0.8174], ["O", 0.1849, 0.8111, 0.6717], ["O", 0.6955, 0.414, 0.7851], ["O", 0.9884, 0.5166, 0.7935], ["Zr", 0.4962, 0.2041, 0.934], ["O", 0.2358, 0.8574, 0.844], ["Zn", 0.0209, 0.3682, 0.9401], ["O", 0.7602, 0.3629, 0.8504], ["O", 0.9974, 0.0699, 0.9026], ["O", 0.3775, 0.3915, 0.785], ["O", 0.1774, 0.3214, 0.6727], ["O", 0.2132, 0.0811, 0.7781], ["Zr", 0.8744, 0.8427, 0.7034], ["Zr", 0.5968, 0.7377, 0.7503], ["O", 0.4819, 0.0243, 0.9555], ["O", 0.1246, 0.4715, 0.7232], ["Zr", 0.1341, 0.9078, 0.7487], ["Zr", 0.589, 0.8219, 0.8844], ["O", 0.3214, 0.1737, 0.9575], ["Zr", 0.2235, 0.4201, 0.7603], ["O", 0.3059, 0.4345, 0.8594], ["O", 0.0351, 0.2776, 0.7749], ["O", 0.8264, 0.6665, 0.6729], ["O", 0.5484, 0.7052, 0.7955], ["O", 0.5282, 0.0219, 0.6723], ["O", 0.2456, 0.8019, 0.7347], ["Zn", 0.0652, 0.8525, 0.8643], ["O", 0.1848, 0.3606, 0.9594], ["Zr", 0.3741, 0.0624, 0.861], ["O", 0.6866, 0.8785, 0.8433], ["Zr", 0.1276, 0.2341, 0.8722], ["O", 0.8904, 0.3965, 0.9102], ["O", 0.9482, 0.2577, 0.8612], ["O", 0.5376, 0.0462, 0.8385], ["O", 0.1622, 0.4093, 0.9041], ["O", 0.3249, 0.6335, 0.6744], ["O", 0.5101, 0.4917, 0.6728], ["Zr", 0.3462, 0.469, 0.696], ["O", 0.0504, 0.0014, 0.7252], ["O", 0.0659, 0.7715, 0.7847], ["O", 0.7392, 0.8021, 0.9046], ["O", 0.4534, 0.6166, 0.9049], ["O", 0.6303, 0.9639, 0.7773], ["Zr", 0.2612, 0.6014, 0.8809], ["O", 0.3246, 0.155, 0.6721], ["Zr", 0.9602, 0.6169, 0.925], ["Zr", 0.3987, 0.2405, 0.7616], ["O", 0.6497, 0.3284, 0.9591], ["O", 0.7115, 0.0319, 0.9006], ["O", 0.5291, 0.3357, 0.7238], ["O", 0.4161, 0.7022, 0.8454], ["O", 0.6063, 0.5668, 0.8417], ["Zr", 0.449, 0.9558, 0.7517], ["O", 0.4136, 0.8293, 0.8938], ["O", 0.9036, 0.9735, 0.7976], ["O", 0.0004, 0.0004, 0.9588], ["O", 0.695, 0.8264, 0.9583], ["O", 0.1828, 0.0685, 0.8537], ["Zr", 0.9245, 0.356, 0.7067], ["O", 0.5775, 0.2159, 0.8913], ["O", 0.8606, 0.1735, 0.729], ["O", 0.0033, 0.5206, 0.9598], ["O", 0.2677, 0.303, 0.7285], ["O", 0.3406, 0.0607, 0.7311], ["Zn", 0.1053, 0.0745, 0.8125], ["Zr", 0.3368, 0.4158, 0.9272], ["Zr", 0.8496, 0.0895, 0.7717], ["O", 0.6742, 0.6524, 0.7208], ["Zr", 0.1913, 0.6768, 0.6978], ["O", 0.485, 0.2606, 0.8401], ["Zr", 0.7733, 0.7699, 0.8188], ["Zr", 0.3213, 0.8394, 0.9334], ["O", 0.5186, 0.8487, 0.7257], ["Zr", 0.6459, 0.2532, 0.8114], ["Zr", 0.4868, 0.1632, 0.6955]]}, "structure_after_r2scan": {"lattice_angstrom": [[9.567, 5.524, 0.0], [-9.567, 5.524, 0.0], [0.0, 0.0, 44.411]], "sites_fractional": [["Ga", 0.0018, 0.5004, 0.6321], ["Ga", 0.1688, 0.831, 0.6319], ["Ga", 0.9975, 0.9958, 0.6306], ["Ga", 0.1653, 0.328, 0.6315], ["Ga", 0.3338, 0.6612, 0.632], ["Ga", 0.3295, 0.1629, 0.6307], ["Ga", 0.5036, 0.4975, 0.6308], ["Ga", 0.6718, 0.8357, 0.6339], ["Ga", 0.5015, 0.9982, 0.6313], ["Ga", 0.6658, 0.33, 0.6305], ["Ga", 0.8351, 0.6663, 0.6317], ["Ga", 0.8335, 0.1688, 0.6324], ["N", 0.1692, 0.6636, 0.6172], ["N", 0.3344, 0.9978, 0.6172], ["N", 0.1643, 0.1629, 0.6166], ["N", 0.3346, 0.4959, 0.6176], ["N", 0.501, 0.8293, 0.6188], ["N", 0.4989, 0.3298, 0.6167], ["N", 0.6682, 0.6681, 0.6179], ["N", 0.8331, 0.0022, 0.6173], ["N", 0.6673, 0.1656, 0.6166], ["N", 0.8338, 0.4984, 0.6178], ["N", 0.0018, 0.8298, 0.6171], ["N", 0.0013, 0.3336, 0.6179], ["Ga", 0.1671, 0.6663, 0.5734], ["Ga", 0.3335, 0.9996, 0.5734], ["Ga", 0.1663, 0.1663, 0.573], ["Ga", 0.3334, 0.4995, 0.5735], ["Ga", 0.5005, 0.8327, 0.574], ["Ga", 0.4997, 0.3328, 0.573], ["Ga", 0.6671, 0.6676, 0.5737], ["Ga", 0.833, 0.0005, 0.5736], ["Ga", 0.667, 0.1666, 0.5731], ["Ga", 0.8337, 0.5001, 0.5735], ["Ga", 0.0005, 0.8328, 0.5733], ["Ga", 1.0, 0.3333, 0.5737], ["N", 0.0, 0.5, 0.5589], ["N", 0.1667, 0.8333, 0.5589], ["N", 0.0, 0.0, 0.5589], ["N", 0.1667, 0.3333, 0.5589], ["N", 0.3333, 0.6667, 0.5589], ["N", 0.3333, 0.1667, 0.5589], ["N", 0.5, 0.5, 0.5589], ["N", 0.6667, 0.8333, 0.5589], ["N", 0.5, 0.0, 0.5589], ["N", 0.6667, 0.3333, 0.5589], ["N", 0.8333, 0.6667, 0.5589], ["N", 0.8333, 0.1667, 0.5589], ["Ga", 0.0, 0.5, 0.5148], ["Ga", 0.1667, 0.8333, 0.5148], ["Ga", 0.0, 0.0, 0.5148], ["Ga", 0.1667, 0.3333, 0.5148], ["Ga", 0.3333, 0.6667, 0.5148], ["Ga", 0.3333, 0.1667, 0.5148], ["Ga", 0.5, 0.5, 0.5148], ["Ga", 0.6667, 0.8333, 0.5148], ["Ga", 0.5, 0.0, 0.5148], ["Ga", 0.6667, 0.3333, 0.5148], ["Ga", 0.8333, 0.6667, 0.5148], ["Ga", 0.8333, 0.1667, 0.5148], ["N", 0.1667, 0.6667, 0.5004], ["N", 0.3333, 1.0, 0.5004], ["N", 0.1667, 0.1667, 0.5004], ["N", 0.3333, 0.5, 0.5004], ["N", 0.5, 0.8333, 0.5004], ["N", 0.5, 0.3333, 0.5004], ["N", 0.6667, 0.6667, 0.5004], ["N", 0.8333, 1.0, 0.5004], ["N", 0.6667, 0.1667, 0.5004], ["N", 0.8333, 0.5, 0.5004], ["N", 0.0, 0.8333, 0.5004], ["N", 1.0, 0.3333, 0.5004], ["Ga", 0.1667, 0.6667, 0.4563], ["Ga", 0.3333, 1.0, 0.4563], ["Ga", 0.1667, 0.1667, 0.4563], ["Ga", 0.3333, 0.5, 0.4563], ["Ga", 0.5, 0.8333, 0.4563], ["Ga", 0.5, 0.3333, 0.4563], ["Ga", 0.6667, 0.6667, 0.4563], ["Ga", 0.8333, 1.0, 0.4563], ["Ga", 0.6667, 0.1667, 0.4563], ["Ga", 0.8333, 0.5, 0.4563], ["Ga", 0.0, 0.8333, 0.4563], ["Ga", 1.0, 0.3333, 0.4563], ["N", 0.0, 0.5, 0.4419], ["N", 0.1667, 0.8333, 0.4419], ["N", 0.0, 0.0, 0.4419], ["N", 0.1667, 0.3333, 0.4419], ["N", 0.3333, 0.6667, 0.4419], ["N", 0.3333, 0.1667, 0.4419], ["N", 0.5, 0.5, 0.4419], ["N", 0.6667, 0.8333, 0.4419], ["N", 0.5, 0.0, 0.4419], ["N", 0.6667, 0.3333, 0.4419], ["N", 0.8333, 0.6667, 0.4419], ["N", 0.8333, 0.1667, 0.4419], ["Ga", 0.0, 0.5, 0.3978], ["Ga", 0.1667, 0.8333, 0.3978], ["Ga", 0.0, 0.0, 0.3978], ["Ga", 0.1667, 0.3333, 0.3978], ["Ga", 0.3333, 0.6667, 0.3978], ["Ga", 0.3333, 0.1667, 0.3978], ["Ga", 0.5, 0.5, 0.3978], ["Ga", 0.6667, 0.8333, 0.3978], ["Ga", 0.5, 0.0, 0.3978], ["Ga", 0.6667, 0.3333, 0.3978], ["Ga", 0.8333, 0.6667, 0.3978], ["Ga", 0.8333, 0.1667, 0.3978], ["N", 0.1667, 0.6667, 0.3834], ["N", 0.3333, 1.0, 0.3834], ["N", 0.1667, 0.1667, 0.3834], ["N", 0.3333, 0.5, 0.3834], ["N", 0.5, 0.8333, 0.3834], ["N", 0.5, 0.3333, 0.3834], ["N", 0.6667, 0.6667, 0.3834], ["N", 0.8333, 1.0, 0.3834], ["N", 0.6667, 0.1667, 0.3834], ["N", 0.8333, 0.5, 0.3834], ["N", 0.0, 0.8333, 0.3834], ["N", 1.0, 0.3333, 0.3834], ["H", 0.3333, 1.0, 0.3605], ["H", 0.1667, 0.1667, 0.3605], ["H", 0.3333, 0.5, 0.3605], ["H", 0.5, 0.8333, 0.3605], ["H", 0.6667, 0.6667, 0.3605], ["H", 0.6667, 0.1667, 0.3605], ["H", 0.8333, 0.5, 0.3605], ["H", 0.0, 0.8333, 0.3605], ["H", 1.0, 0.3333, 0.3605], ["Ga", 0.0003, 0.5052, 0.0011], ["Ga", 0.165, 0.8363, 0.9993], ["Ga", 0.9988, 0.0005, 0.0008], ["Ga", 0.1684, 0.3375, 0.0008], ["Ga", 0.3336, 0.6713, 1.0], ["Ga", 0.3299, 0.1681, 0.0001], ["Ga", 0.4976, 0.502, 0.0016], ["Ga", 0.667, 0.8322, 0.9999], ["Ga", 0.4994, 0.0039, 0.9983], ["Ga", 0.6662, 0.3354, 0.0003], ["Ga", 0.8324, 0.666, 0.9996], ["Ga", 0.8362, 0.1693, 0.9988], ["N", 0.1671, 0.6718, 0.0148], ["N", 0.3329, 0.0024, 0.0141], ["N", 0.1648, 0.1682, 0.0147], ["N", 0.3333, 0.5055, 0.0152], ["N", 0.5033, 0.8392, 0.0136], ["N", 0.4973, 0.334, 0.0146], ["N", 0.6674, 0.6667, 0.0147], ["N", 0.8328, 0.0017, 0.0143], ["N", 0.6681, 0.1675, 0.0133], ["N", 0.8314, 0.501, 0.0149], ["N", 0.9977, 0.8328, 0.0142], ["N", 0.9999, 0.3362, 0.0142], ["Ga", 0.167, 0.6677, 0.0584], ["Ga", 0.3335, 0.0001, 0.058], ["Ga", 0.1667, 0.1669, 0.0585], ["Ga", 0.3333, 0.5011, 0.0587], ["Ga", 0.5007, 0.8346, 0.0578], ["Ga", 0.4995, 0.3332, 0.0584], ["Ga", 0.6673, 0.6669, 0.0585], ["Ga", 0.8331, 0.0004, 0.0582], ["Ga", 0.6668, 0.1662, 0.0577], ["Ga", 0.833, 0.5003, 0.0585], ["Ga", 0.9998, 0.8329, 0.0582], ["Ga", 0.9997, 0.3334, 0.0582], ["N", 0.0, 0.5, 0.0729], ["N", 0.1667, 0.8333, 0.0729], ["N", 0.0, 0.0, 0.0729], ["N", 0.1667, 0.3333, 0.0729], ["N", 0.3333, 0.6667, 0.0729], ["N", 0.3333, 0.1667, 0.0729], ["N", 0.5, 0.5, 0.0729], ["N", 0.6667, 0.8333, 0.0729], ["N", 0.5, 0.0, 0.0729], ["N", 0.6667, 0.3333, 0.0729], ["N", 0.8333, 0.6667, 0.0729], ["N", 0.8333, 0.1667, 0.0729], ["Ga", 0.0, 0.5, 0.117], ["Ga", 0.1667, 0.8333, 0.117], ["Ga", 0.0, 0.0, 0.117], ["Ga", 0.1667, 0.3333, 0.117], ["Ga", 0.3333, 0.6667, 0.117], ["Ga", 0.3333, 0.1667, 0.117], ["Ga", 0.5, 0.5, 0.117], ["Ga", 0.6667, 0.8333, 0.117], ["Ga", 0.5, 0.0, 0.117], ["Ga", 0.6667, 0.3333, 0.117], ["Ga", 0.8333, 0.6667, 0.117], ["Ga", 0.8333, 0.1667, 0.117], ["N", 0.1667, 0.6667, 0.1314], ["N", 0.3333, 1.0, 0.1314], ["N", 0.1667, 0.1667, 0.1314], ["N", 0.3333, 0.5, 0.1314], ["N", 0.5, 0.8333, 0.1314], ["N", 0.5, 0.3333, 0.1314], ["N", 0.6667, 0.6667, 0.1314], ["N", 0.8333, 1.0, 0.1314], ["N", 0.6667, 0.1667, 0.1314], ["N", 0.8333, 0.5, 0.1314], ["N", 0.0, 0.8333, 0.1314], ["N", 1.0, 0.3333, 0.1314], ["Ga", 0.1667, 0.6667, 0.1754], ["Ga", 0.3333, 1.0, 0.1754], ["Ga", 0.1667, 0.1667, 0.1754], ["Ga", 0.3333, 0.5, 0.1754], ["Ga", 0.5, 0.8333, 0.1754], ["Ga", 0.5, 0.3333, 0.1754], ["Ga", 0.6667, 0.6667, 0.1754], ["Ga", 0.8333, 1.0, 0.1754], ["Ga", 0.6667, 0.1667, 0.1754], ["Ga", 0.8333, 0.5, 0.1754], ["Ga", 0.0, 0.8333, 0.1754], ["Ga", 1.0, 0.3333, 0.1754], ["N", 0.0, 0.5, 0.1899], ["N", 0.1667, 0.8333, 0.1899], ["N", 0.0, 0.0, 0.1899], ["N", 0.1667, 0.3333, 0.1899], ["N", 0.3333, 0.6667, 0.1899], ["N", 0.3333, 0.1667, 0.1899], ["N", 0.5, 0.5, 0.1899], ["N", 0.6667, 0.8333, 0.1899], ["N", 0.5, 0.0, 0.1899], ["N", 0.6667, 0.3333, 0.1899], ["N", 0.8333, 0.6667, 0.1899], ["N", 0.8333, 0.1667, 0.1899], ["Ga", 0.0, 0.5, 0.2339], ["Ga", 0.1667, 0.8333, 0.2339], ["Ga", 0.0, 0.0, 0.2339], ["Ga", 0.1667, 0.3333, 0.2339], ["Ga", 0.3333, 0.6667, 0.2339], ["Ga", 0.3333, 0.1667, 0.2339], ["Ga", 0.5, 0.5, 0.2339], ["Ga", 0.6667, 0.8333, 0.2339], ["Ga", 0.5, 0.0, 0.2339], ["Ga", 0.6667, 0.3333, 0.2339], ["Ga", 0.8333, 0.6667, 0.2339], ["Ga", 0.8333, 0.1667, 0.2339], ["N", 0.1667, 0.6667, 0.2483], ["N", 0.3333, 1.0, 0.2483], ["N", 0.1667, 0.1667, 0.2483], ["N", 0.3333, 0.5, 0.2483], ["N", 0.5, 0.8333, 0.2483], ["N", 0.5, 0.3333, 0.2483], ["N", 0.6667, 0.6667, 0.2483], ["N", 0.8333, 1.0, 0.2483], ["N", 0.6667, 0.1667, 0.2483], ["N", 0.8333, 0.5, 0.2483], ["N", 0.0, 0.8333, 0.2483], ["N", 1.0, 0.3333, 0.2483], ["H", 0.3333, 1.0, 0.2713], ["H", 0.1667, 0.1667, 0.2713], ["H", 0.3333, 0.5, 0.2713], ["H", 0.5, 0.8333, 0.2713], ["H", 0.6667, 0.6667, 0.2713], ["H", 0.6667, 0.1667, 0.2713], ["H", 0.8333, 0.5, 0.2713], ["H", 0.0, 0.8333, 0.2713], ["H", 1.0, 0.3333, 0.2713], ["O", 0.825, 0.1895, 0.674], ["O", 0.3479, 0.8185, 0.791], ["O", 0.393, 0.5712, 0.7367], ["O", 0.0094, 0.5068, 0.6742], ["O", 0.7733, 0.5613, 0.8998], ["O", 0.2524, 0.22, 0.9056], ["Zr", 0.6887, 0.4952, 0.7011], ["Zr", 0.135, 0.0141, 0.9264], ["O", 0.7684, 0.9115, 0.7346], ["Zr", 0.6827, 0.0083, 0.7025], ["O", 0.5896, 0.1058, 0.7257], ["O", 0.824, 0.6468, 0.9571], ["Zr", 0.1593, 0.6908, 0.8121], ["O", 0.1088, 0.5428, 0.8471], ["O", 0.3387, 0.708, 0.9599], ["O", 0.9429, 0.7298, 0.7306], ["O", 0.0264, 0.8205, 0.9072], ["Zr", 0.8292, 0.992, 0.9334], ["O", 0.8015, 0.204, 0.8043], ["Zr", 0.6196, 0.419, 0.8707], ["O", 0.6496, 0.3285, 0.6726], ["O", 0.4813, 0.1283, 0.7806], ["O", 0.7566, 0.6794, 0.7785], ["Zn", 0.1503, 0.138, 0.6946], ["O", 0.1471, 0.6576, 0.9091], ["Zr", 0.7738, 0.2313, 0.8847], ["O", 0.1607, 0.8508, 0.9573], ["Zr", 0.8655, 0.578, 0.7693], ["O", 0.7029, 0.8669, 0.6751], ["O", 0.1094, 0.2406, 0.8266], ["Zr", 0.4043, 0.5126, 0.823], ["O", 0.4924, 0.5126, 0.9601], ["O", 0.2301, 0.52, 0.7992], ["O", 0.9916, 0.9805, 0.6712], ["O", 0.5175, 0.4067, 0.911], ["O", 0.9058, 0.7429, 0.8384], ["O", 0.3172, 0.0131, 0.9067], ["O", 0.8265, 0.4525, 0.7268], ["O", 0.8609, 0.1656, 0.9568], ["Zr", 0.6606, 0.6215, 0.931], ["Zr", 0.0066, 0.3531, 0.8196], ["Zr", 0.5212, 0.87, 0.8177], ["O", 0.1832, 0.8074, 0.6722], ["O", 0.6905, 0.4071, 0.7862], ["O", 0.9809, 0.5091, 0.7942], ["Zr", 0.4914, 0.1973, 0.9345], ["O", 0.226, 0.8482, 0.8446], ["Zn", 0.0156, 0.3619, 0.9402], ["O", 0.7514, 0.3543, 0.8508], ["O", 0.9902, 0.0613, 0.9028], ["O", 0.3669, 0.3815, 0.7855], ["O", 0.1739, 0.3173, 0.6731], ["O", 0.2028, 0.0717, 0.7784], ["Zr", 0.8665, 0.8375, 0.7035], ["Zr", 0.5891, 0.7297, 0.7507], ["O", 0.4764, 0.018, 0.956], ["O", 0.1166, 0.465, 0.7238], ["Zr", 0.1238, 0.8997, 0.7489], ["Zr", 0.5814, 0.8142, 0.8847], ["O", 0.3176, 0.1691, 0.9578], ["Zr", 0.2142, 0.4129, 0.7607], ["O", 0.2985, 0.4273, 0.8601], ["O", 0.0261, 0.2693, 0.7754], ["O", 0.8203, 0.6609, 0.6733], ["O", 0.5403, 0.6977, 0.7959], ["O", 0.5232, 0.0178, 0.6725], ["O", 0.2356, 0.793, 0.7353], ["Zn", 0.0548, 0.8434, 0.8647], ["O", 0.1812, 0.356, 0.9599], ["Zr", 0.3644, 0.0534, 0.8612], ["O", 0.679, 0.8707, 0.8436], ["Zr", 0.1192, 0.2265, 0.8727], ["O", 0.8803, 0.3863, 0.9109], ["O", 0.9419, 0.2522, 0.862], ["O", 0.5281, 0.0361, 0.8391], ["O", 0.1554, 0.4026, 0.9046], ["O", 0.3205, 0.6271, 0.6748], ["O", 0.5047, 0.4861, 0.6731], ["Zr", 0.342, 0.4634, 0.6964], ["O", 0.0408, 0.995, 0.7257], ["O", 0.0562, 0.7632, 0.7849], ["O", 0.7317, 0.7952, 0.905], ["O", 0.4473, 0.6094, 0.9055], ["O", 0.6215, 0.9586, 0.7779], ["Zr", 0.2534, 0.594, 0.8812], ["O", 0.3192, 0.1509, 0.6723], ["Zr", 0.9519, 0.607, 0.9251], ["Zr", 0.3874, 0.2318, 0.7617], ["O", 0.6433, 0.3224, 0.9596], ["O", 0.7041, 0.0246, 0.9012], ["O", 0.5223, 0.3295, 0.7241], ["O", 0.4083, 0.6942, 0.8459], ["O", 0.597, 0.5588, 0.8423], ["Zr", 0.4391, 0.9478, 0.7523], ["O", 0.4055, 0.8195, 0.8946], ["O", 0.8929, 0.9652, 0.7982], ["O", 0.9962, 0.9959, 0.959], ["O", 0.691, 0.8226, 0.9589], ["O", 0.1732, 0.0589, 0.8541], ["Zr", 0.9168, 0.3493, 0.707], ["O", 0.5713, 0.2097, 0.8919], ["O", 0.8476, 0.1678, 0.7298], ["O", 0.9979, 0.5148, 0.9601], ["O", 0.2593, 0.2953, 0.7289], ["O", 0.3314, 0.0528, 0.7312], ["Zn", 0.0954, 0.067, 0.8128], ["Zr", 0.3312, 0.4087, 0.9274], ["Zr", 0.8411, 0.0825, 0.7723], ["O", 0.6656, 0.6459, 0.7208], ["Zr", 0.1868, 0.6708, 0.6982], ["O", 0.4763, 0.2512, 0.8405], ["Zr", 0.7636, 0.7604, 0.8193], ["Zr", 0.3142, 0.8329, 0.9338], ["O", 0.5093, 0.8412, 0.7262], ["Zr", 0.6371, 0.2443, 0.8118], ["Zr", 0.4796, 0.1573, 0.6958]]}, "definitions": "The barrier for holes is the channel's valence edge less the insulator's, and that for electrons is the insulator's conduction edge less the channel's. By our own rule, the glass's valence edge passes over one filled level for every 20 anions, which in oxides usually puts it 0.2 to 0.7 eV under the highest, and with nitrogen can put it further. Its conduction edge passes over up to as many empty levels that are spread over fewer than ten atoms.", "run_times": ["r²SCAN and HSE06 on the channel's crystal (4 atoms): 11 s on 16 vCPUs (Intel Xeon).", "melt, quench and vibrations of the glass with PET-MAD, 6 runs (104 atoms): 1,054 to 2,416 s each on 4 vCPUs (AMD EPYC, Intel Xeon).", "r²SCAN relaxation of the glass in the DFT code, 6 runs (104 atoms): 164 to 324 s each on 16 vCPUs (AMD EPYC, Intel Xeon).", "levels of the glass in the DFT code, once with HSE06 and twice with dielectric-dependent PBE0, 6 runs (104 atoms): 260 to 695 s each on 16 vCPUs (AMD EPYC, Intel Xeon).", "melt and quench of the insulator on the channel with PET-MAD, 10 runs (284 atoms): 1,395 to 2,410 s each on 16 vCPUs (AMD EPYC).", "r²SCAN relaxation of the stack in the DFT code, 10 runs (374 atoms): 320 to 895 s each on 16 vCPUs (AMD EPYC, Intel Xeon)."]}